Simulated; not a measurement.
{"formula": "NaSrVO4", "space_group": "P2_1/c", "property": "relaxed structure and formation energy", "method": {"name": "r²SCAN", "program": "dft", "known_error": "On oxides and halides in our tests, it missed measured formation enthalpies by 0.07 eV per atom and volumes by 1% on average. Its competing phases and elements may have used any of our builds. Put on one zero, their energies agreed within 0.13 meV per atom in nine of ten, but about one magnetic run in fifty ended in another state."}, "notes": ["A learned potential took the relaxation's first steps, and DFT finished it. No distortion of lower symmetry was looked for, except any that an order of spins or orbitals brings, so the crystal may be unstable against one.", "The hull is built from a list of measured and predicted phases of these elements, in the same method. Most of those were relaxed by a learned potential and then loosely by DFT, which in a few left the potential's cell as it was.", "In our tests the cohesive energies of 22 transition metals missed by 0.4 eV per atom on average, and a compound carries its elements' errors in proportion.", "A label such as O1 counts that element's sites, in the structure's order.", "The formation energy is relative to bcc Na, fcc Sr (ferromagnetic in r²SCAN, unlike the real metal; the moments lower that metal by about 8 meV per Sr atom), bcc V and O₂ molecules.", "Our list of phases has no other structure of this formula, so none was compared.", "In a chromate or an alkali metal's vanadate, the gap in r²SCAN can be too wide, as four were by 15 to 23% in our tests."], "values": {"formation_energy_eV_per_atom": -2.839, "energy_above_hull_meV_per_atom": 0, "cohesive_energy_eV_per_atom": 5.54, "band_gap_eV": 4.2, "gap_is_direct": false, "least_direct_gap_eV": 4.21, "density_g_per_cm3": 3.75, "volume_Å3_per_atom": 14.27, "magnetic_order": "none", "dimensions_of_bonding": 3, "is_polar": false, "nearest_neighbours_Å": {"V–O": 1.69, "Na–O": 2.36, "Sr–O": 2.5}, "neighbours": {"Na": "7 O (5 at 2.36 to 2.73 and 2 at 3.09 Å) [1 more O at 3.32 Å]", "Sr": "8 O at 2.50 to 2.78 Å", "V": "4 O (1 at 1.69, 2 at 1.71 and 1 at 1.72 Å) [VO₄ tetrahedron]", "O1 and O2": "1 V at 1.71 to 1.72 Å, 2 Na (1 at 2.40 to 2.49 and 1 at 3.09 Å) and 2 Sr at 2.50 to 2.72 Å", "O3": "1 V at 1.69 Å, 1 Na at 2.36 Å and 2 Sr at 2.60 and 2.71 Å", "O4": "1 V at 1.71 Å, 2 Na at 2.47 and 2.73 Å and 2 Sr at 2.54 and 2.78 Å"}, "shortest_distances_of_other_pairs_Å": {"Na–V": 3.2, "Sr–V": 3.26, "Na–Sr": 3.57, "Sr–Sr": 3.73, "Na–Na": 3.87}, "lowest_mixture_of_other_formulas": [{"formula": "Sr3V2O8", "space_group": "R-3m", "share_of_atoms": 0.619, "formation_energy_eV_per_atom": -3.125, "structure_is_from": "the Materials Project"}, {"formula": "Na3VO4", "space_group": "Pmn2_1", "share_of_atoms": 0.381, "formation_energy_eV_per_atom": -2.343, "structure_is_from": "the Materials Project"}], "energy_above_that_mixture_meV_per_atom": -12}, "structure": {"cell": {"a": 5.709, "b": 7.198, "c": 10.891, "beta": 116.76}, "sites": [["Na", "4e", 0.2073, 0.1715, 0.4255], ["Sr", "4e", 0.4844, 0.0053, 0.2023], ["V", "4e", 0.1503, 0.7288, 0.4204], ["O", "4e", 0.1739, 0.2429, 0.6965], ["O", "4e", 0.2171, 0.6896, 0.0807], ["O", "4e", 0.2232, 0.0008, 0.936], ["O", "4e", 0.3606, 0.6636, 0.8699]], "relaxed_in": "r²SCAN", "before_relaxation": {"source": "a calculated one from the Open Quantum Materials Database", "space_group": "P2_1/c", "cell": {"a": 5.691, "b": 7.165, "c": 10.876, "beta": 116.77}, "sites": [["Na", "4e", 0.2077, 0.166, 0.4252], ["Sr", "4e", 0.4826, 0.0064, 0.2008], ["V", "4e", 0.1505, 0.7298, 0.4204], ["O", "4e", 0.1773, 0.2414, 0.699], ["O", "4e", 0.2166, 0.6875, 0.0828], ["O", "4e", 0.2233, 0.0046, 0.9352], ["O", "4e", 0.3649, 0.6597, 0.8703]]}}, "notes_on_the_results": {"notes": ["Through its 7 O, Na shares faces with 2 Sr, edges with 2 Na, 2 Sr and 2 V, and corners with 2 Na, 4 Sr and 3 V. Through its 8 O, Sr shares faces with 2 Na and 2 Sr, edges with 2 Na, 1 Sr and 2 V, and corners with 4 Na and 4 V. Through its 4 O, V shares edges with 2 Na and 2 Sr, and corners with 3 Na and 4 Sr.", "The relaxed crystal is itself among the listed phases, one from OQMD.", "No moments survive from a start with parallel spins.", "The band gap is indirect, from the zone-boundary point k = (0.5, 0, 0) to a point near k = (0, 0.29, 0). The least direct gap lies at the zone-boundary point k = (0.5, 0, 0). Here k is in the reciprocal axes of the conventional cell."]}, "run_times": {"relaxation_and_ground_state": ["The learned potential PET-OMat, first guess at the structure, which DFT may not use (28 atoms): 10 s on 4 vCPUs (AMD EPYC).", "r²SCAN single point, 2 runs (28 atoms): 15 s (24 k-points, spin-polarised) and 19 s (108 k-points) on 16 vCPUs (Intel Xeon).", "r²SCAN relaxation (28 atoms, 24 k-points, 6 steps): 15 s on 16 vCPUs (Intel Xeon).", "r²SCAN single point with band energies, 2 runs (28 atoms, 24 k-points): 7 s (bands at 26 k-points) and 34 s (bands at 72 k-points) on 16 vCPUs.", "r²SCAN single point with band energies (28 atoms, 24 k-points, bands at 10 k-points): 23 s on 4 vCPUs (Intel Xeon).", "Together these used 26 vCPU-minutes."]}}